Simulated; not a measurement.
{"formula": "SiC", "space_group": "P3m1", "property": "point defect", "of": {"defect": "interstitial H"}, "method": {"name": "r²SCAN supercell at one k-point, searched from several starting structures in PBEsol, corrected for its size, and set against HSE06's band edges", "program": "VASP 6.6.1, with our DFT code for the band edges and the permittivity, and pydefect 0.10.1 for the correction", "known_error": "Hydrogen's levels were 0.07 eV from measured ones on average in eight semiconductors; formation energies were 0.5 eV off for Schottky and Frenkel pairs, nearly all in halides, and a like calculation of neutral oxygen vacancies was 0.8 eV off."}, "notes": ["Charges from +1 to −1 were calculated, in a supercell of 120 atoms whose images lie 10.7 Å apart. There, at one mean-value k-point, away from Γ, VASP relaxed twelve defect structures with PBEsol, and then, with r²SCAN, the best at each charge that the defect held. A relaxation stops, often at its first step in the second functional, once it is predicted to gain under 4 meV more in the first or 8 meV in the second, and that gain is counted. One that runs out of steps may have up to 50 meV left. The size correction (after Kumagai and Oba) uses a static permittivity of 9.8 to 10.2 by axis.", "H₂ is taken as no richer than at 1000 K and 1 bar, and all else is at 0 K.", "Only its likeliest places were calculated, so a lower one may have been missed. Only the nearest neighbours are listed, so longer bonds may be left out. HSE06 often makes so wide a gap too narrow, by a few tenths of an eV or, in the widest, by over 2 eV, so levels may lie further from one edge or both than is given, and one just inside the true gap may be missed. The edges' error also passes into the formation energies of charged states, and of those with a shallow or localised carrier.", "The remaining notes are on the crystal's structure and ground state.", "The gap in r²SCAN is typically 20 to 30% too narrow, by our tests."], "caution": "Some of these results are doubtful; see the notes after them.", "values": {"host_band_gap_eV": 2.63, "stable_charges": [1, -1], "transition_levels": [{"charges": "+1/-1", "above_valence_band_eV": 1.78, "below_conduction_band_eV": 0.86}], "formation_energy_with_fermi_level_at_valence_band_top_eV": {"+1": 1.3, "0": 3.71, "-1": 4.86}, "formation_energy_with_fermi_level_in_mid_gap_eV": 2.62, "growth_for_these_energies": {"favours_the_defect": "most", "chemical_potentials_from_elements_at_0_K_eV": {"H": -0.71}, "in_equilibrium_with": ["H₂ gas at 1000 K and 1 bar"]}}, "structure": {"cell": {"a": 3.078, "c": 12.593}, "sites": [["Si", "1a", 0, 0, 0], ["Si", "1a", 0, 0, 0.4005], ["Si", "1b", "1/3", "2/3", 0.2001], ["Si", "1b", "1/3", "2/3", 0.6005], ["Si", "1c", "2/3", "1/3", 0.8003], ["C", "1a", 0, 0, 0.15], ["C", "1a", 0, 0, 0.5509], ["C", "1b", "1/3", "2/3", 0.3505], ["C", "1b", "1/3", "2/3", 0.7505], ["C", "1c", "2/3", "1/3", 0.9503]], "relaxed_in": "r²SCAN", "starting_structure": "a calculated one from the Materials Project"}, "ground_state": {"method": "r²SCAN", "program": "our DFT code", "energy_above_hull_meV_per_atom": 0, "magnetic_order": "none"}, "notes_on_the_results": {"notes": ["Aligned by the mean electrostatic potential, HSE06's valence-band top lies 0.49 eV below r²SCAN's, and its conduction-band bottom 0.02 eV above r²SCAN's, whose gap is 2.12 eV with the supercell's settings. Unless it is said below, a deep level stays put while those edges move, so its depth changes by that edge's shift.", "The level (+1/−1) takes more than one electron at once (negative U), and there the charge 0 lies 0.63 eV higher.", "At a charge of +1, it has 1 C at 1.11 Å. At a charge of −1, it has 4 Si at 1.82 Å.", "Another form of this crystal is 1 meV per atom lower, so this one may be unstable to a distortion that this supercell can't hold.", "The remaining notes are on the crystal's structure and ground state.", "Another structure of this formula is level with the crystal within the error of its estimate. The estimate rests on a stored DFT result in VASP's r²SCAN, shifted by a fit to the scale of our DFT code's r²SCAN. Only the shift depends on a structure that a learned potential relaxed."]}, "run_times": {"this_property": ["Our DFT code, r²SCAN single point (10 atoms, 144 k-points): 7 s on 4 vCPUs (AMD EPYC).", "Our DFT code, HSE06 single point with band energies (10 atoms, 144 k-points, bands at 1 k-point): 27 s on 16 vCPUs (AMD EPYC).", "Our DFT code, r²SCAN single point with band energies (10 atoms, 225 k-points, bands at 4 k-points): 5 s on 4 vCPUs (AMD EPYC).", "Our DFT code, r²SCAN DFPT Γ-point phonons, permittivity and Born charges with their ground state (10 atoms, 144 k-points, further k-points of its own for the field's response): 15 s on 16 vCPUs (AMD EPYC).", "pydefect, finite-size charge corrections, 12 runs: 2 to 3 s each on 4 vCPUs (AMD EPYC), summing to 32 s.", "Its runs, timed or not, include those on the perfect crystal, and any on an element, but not those behind its hull of competing phases."]}}